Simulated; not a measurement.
{"formula": "PbVO3Cl", "space_group": "Pnma", "property": "an insulator's quasiparticle gap, as photoemission measures it", "method": {"name": "G₀W₀, starting from the crystal as relaxed in r²SCAN+rVV10", "program": "dft", "settings": {"start": "PBE"}, "as_run": ["G₀W₀ from PBE, by the DFT code, on the structure that r²SCAN+rVV10 relaxed in the DFT code, with the screening's full dependence on frequency and without spin–orbit coupling or phonons."], "by_quantity": ["band gap, least direct gap: G₀W₀ from PBE"], "in_general": "One step of many-body perturbation theory corrects a starting functional's band edges for screened exchange and correlation. Excitons, phonons and spin–orbit coupling, which usually lower absorption edges, are left out. Started from r²SCAN it averaged 0.1 eV above 24 simple solids' measured gaps, and started from HSE06 0.3, scattering by 0.2. Those tests extrapolated the basis, where this calculation takes the DFT code's correction for it, and their errors needn't hold where compact d or f levels form a band edge. The DFT code calculates the quasiparticle levels. Our own scripts extrapolate them in k-points, apply the DFT code's correction for the incomplete basis, interpolate the corrections onto the crystal's denser bands, and for heavy atoms may estimate spin–orbit coupling from its effect in r²SCAN.", "caveats": ["One step of GW depends on its start. From PBE it usually leaves gaps too narrow, most with shallow filled d levels, or where it more than doubles PBE's gap."]}, "notes": ["G₀W₀ from PBE, by the DFT code, on the structure that r²SCAN+rVV10 relaxed in the DFT code, with the screening's full dependence on frequency and without spin–orbit coupling or phonons."], "caution": "Some of these results are doubtful; see the notes after them.", "structure": {"cell": {"a": 10.026, "b": 5.247, "c": 7.093}, "sites": [["Pb", "4c", 0.1743, 0.25, 0.1051], ["V", "4c", 0.0287, 0.25, 0.5684], ["O", "4c", 0.1404, 0.25, 0.7313], ["O", "8d", 0.0894, 0.0061, 0.3875], ["Cl", "4c", 0.3951, 0.25, 0.4461]], "relaxed_in": "r²SCAN+rVV10", "starting_structure": "a measured one from the Crystallography Open Database"}, "values": {"band_gap_by_G₀W₀_from_PBE_in_eV": 3.54, "least_direct_gap_by_G₀W₀_from_PBE_in_eV": 3.71, "excess_of_the_least_direct_gap_over_the_band_gap_by_G₀W₀_from_PBE_in_eV": 0.18}, "notes_on_the_results": {"notes": ["Band gap by G₀W₀: 3.54 eV, indirect, from the zone-boundary point k = (0, 0.5, 0.5) to the zone-boundary point k = (0.5, 0, 0.5). The least direct gap is 3.71 eV, at Γ. In r²SCAN+rVV10 the valence-band top lies elsewhere, at a point near k = (0.13, 0, 0). G₀W₀ puts the band there 0.09 eV below its own top. Here k is in the reciprocal axes of the conventional cell.", "In PBE, G₀W₀'s two edge states lie 2.04 eV apart. With bare exact exchange in place of PBE's exchange and correlation they would lie 13.1 eV apart, so screening takes back 9.6 eV. The quasiparticles' weights Z are 0.75 at the top and 0.71 at the bottom.", "Convergence: 16 k-points, with the screening and the empty bands cut off at 100 eV, give an unconverged 3.84 eV between the final edge states. Extrapolating the mesh, from 8 and 16 points, changes that by −0.01 eV. The DFT code's own correction for the incomplete basis, taken from two further runs on that finer mesh, one without it and one with it and with the program's own choice of bands and screening cutoff, changes those states' separation by −0.30 eV. The numerical error is about ±0.25 eV, mostly from the basis. That error's share from the basis isn't measured for this crystal, but is taken as 40% of the correction, and at least 0.25 eV.", "The compact d levels of V converge very slowly with the basis in GW, so where they form a band edge, the gap rests on the DFT code's correction for that basis, and may be off by a few tenths of an eV. But its accuracy isn't established for V, where the error may be larger. Spin–orbit coupling narrows r²SCAN's gap by 0.02 eV."], "on_the_method": {"caveats": ["The compact d levels of V converge very slowly with the basis in GW, so where they form a band edge, the gap rests on the DFT code's correction for that basis, and may be off by a few tenths of an eV. But its accuracy isn't established for V, where the error may be larger.", "The numerical error is about ±0.25 eV, mostly from the basis. That error's share from the basis isn't measured for this crystal, but is taken as 40% of the correction, and at least 0.25 eV."], "uncertainty_of_the_calculation": {"band gap": "0.25 eV"}}}, "run_times": {"this_calculation": ["G₀W₀@PBE quasiparticle energies with their ground state (24 atoms, 8 k-points, 951 bands, 100 eV screening cutoff): 9.5 min on 4 vCPUs (AMD EPYC).", "G₀W₀@PBE quasiparticle energies with their ground state (24 atoms, 16 k-points, 951 bands, 100 eV screening cutoff): 10 min on 16 vCPUs (AMD EPYC).", "G₀W₀@PBE quasiparticle energies without the basis correction, with their ground state (24 atoms, 16 k-points, 951 bands, 100 eV screening cutoff): 99 s on 16 vCPUs (Intel Xeon).", "G₀W₀@PBE quasiparticle energies with the basis correction, with their ground state (24 atoms, 16 k-points, 619 bands, 101 eV screening cutoff): 97 s on 16 vCPUs (Intel Xeon).", "r²SCAN+rVV10 single point with band energies (24 atoms, 36 k-points, bands at 2 k-points): 11 s on 4 vCPUs (AMD EPYC).", "r²SCAN single point (24 atoms, 36 k-points): 14 s on 4 vCPUs (AMD EPYC).", "r²SCAN single point (24 atoms, 108 k-points): 11 s on 16 vCPUs (AMD EPYC).", "r²SCAN single point with band energies, 2 runs (24 atoms, 36 k-points): 13 s (bands at 46 k-points) and 15 s (bands at 64 k-points) on 16 vCPUs (AMD EPYC).", "r²SCAN single point with band energies, 2 runs (24 atoms, 36 k-points): 12 s (bands at 2 k-points) and 22 s (bands at 16 k-points) on 4 vCPUs (AMD EPYC).", "r²SCAN+SOC single point with band energies (24 atoms, 36 k-points, with a search for the band edges over many further k-points): 30 s on 16 vCPUs (Intel Xeon).", "Together these used 4.6 vCPU-hours."]}}